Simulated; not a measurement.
{"formula": "IrSn2", "space_group": "Fm-3m", "property": "relaxed structure and ground state", "method": {"name": "r²SCANh", "program": "dft", "in_general": "The crystal is relaxed with density functional theory in a plane-wave PAW code, using r²SCANh, a hybrid of r²SCAN with a tenth of exact exchange, with spin. DFT starts from a learned potential's guess (PET-MAD or PET-OMat) where that lies near the starting structure, and from the starting structure too where the guess goes far. A few collinear magnetic orders are tried wherever a moment survives, and the relaxation keeps the starting symmetry unless such an order lowers it. All this is at 0 K, for perfectly ordered crystals, without zero-point energy, spin–orbit coupling, a Hubbard U or long-range dispersion forces. Here r²SCAN relaxes each crystal first and searches its magnetic orders. r²SCANh then relaxes it again on a coarser k-mesh, and its energy is corrected to the usual mesh by the change that r²SCAN shows between the two. That leaves an error of about 2 meV per atom in an insulator, and up to 20 in a metal. Where both functionals give a crystal no moments and a gap of over 0.15 eV, and r²SCAN shows that the coarser mesh displaces its structure, that is corrected in the same way."}, "notes": ["r²SCANh began from r²SCAN's result, and ran on a coarser k-mesh. Its energy is corrected to the usual mesh by the change that r²SCAN shows between the two, which in a metal leaves it uncertain by 5 to 20 meV per atom."], "values": {"volume_Å3_per_atom": 21.23, "density_g_per_cm3": 11.2, "formation_energy_eV_per_atom": -0.343, "band_gap_eV": 0.0, "magnetic_order": "none"}, "structure": {"cell": {"a": 6.339}, "sites": [["Ir", "4a", 0, 0, 0], ["Sn", "8c", 0.25, 0.25, 0.25]], "relaxed_in": "r²SCANh", "starting_structure": "a measured one from the Crystallography Open Database", "before_relaxation": {"space_group": "Fm-3m", "cell": {"a": 6.338}, "sites": [["Ir", "4a", 0, 0, 0], ["Sn", "8c", 0.25, 0.25, 0.25]]}}, "measured": ["Measured at an unlisted temperature: a = 6.338 Å (Wyckoff, Crystal Structures, volume 1, 1963; COD 9009019). The relaxed volume is 0.1% larger."], "notes_on_the_results": {"notes": ["Relaxed IrSn₂: space group Fm-3m, 3 atoms in the primitive cell, 21.23 Å³ per atom, 11.20 g/cm³", "Neighbours: Ir has 8 Sn at 2.75 Å [cube]. Sn has 4 Ir at 2.75 Å and 6 Sn at 3.17 Å.", "Formation energy: −0.343 eV per atom, from fcc Ir (space group Fm-3m) and grey Sn (space group Fd-3m).", "Magnetism: no moments. No lower state with moments came from a search in r²SCAN, or from a start with high spins in r²SCANh.", "r²SCAN had relaxed the crystal to 21.51 Å³ per atom.", "Band gap (r²SCANh): none, so it is a metal."]}, "run_times": {"this_calculation": ["r²SCAN single point, 6 runs (3 atoms): from 4 s (5×5×5 k-mesh, spin-polarised) to 11 s (8×8×8 k-mesh, spin-polarised, light settings) on 4 vCPUs (Intel Xeon), summing to 39 s.", "r²SCAN relaxation, 2 runs (3 atoms): 5 s (8×8×8 k-mesh, 4 steps) and 20 s (15×15×15 k-mesh, 5 steps) on 4 vCPUs (Intel Xeon).", "r²SCANh single point, 3 runs (3 atoms, 7×7×7 k-mesh): from 11 s to 23 s (spin-polarised) on 16 vCPUs (AMD EPYC), summing to 50 s.", "r²SCANh relaxation (3 atoms, 7×7×7 k-mesh, 6 steps): 44 s on 16 vCPUs (AMD EPYC).", "Together these used 29 vCPU-minutes."]}}